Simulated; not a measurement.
{"formula": "PdSe2", "space_group": "Pbcn", "property": "plasma frequency and Fermi velocity", "method": {"name": "r²SCAN", "program": "The DFT code and BoltzTraP2 26.3.1", "known_error": "In our tests on 28 metals, its plasma frequencies missed the measured ones by 13% in the median and were mostly too high, most of all in the magnets Fe and FeSn, at 1.7 and 2.6 times the measured."}, "notes": ["BoltzTraP2 interpolated the bands from 980 irreducible k-points. The sums over the Fermi surface are at 300 K, without spin–orbit coupling. The plasma frequency is Drude's, unscreened. All electrons are taken to have one mean free path λ, which isn't calculated. Correlations that make electrons heavier are left out."], "caution": "The crystal's structure or ground state is in some doubt; see the notes after the results.", "structure": {"cell": {"a": 5.007, "b": 7.26, "c": 6.86}, "sites": [["Pd", "4c", 0, 0.143, 0.25], ["Se", "8d", 0.199, 0.4087, 0.049]], "relaxed_in": "r²SCAN", "starting_structure": "a calculated one from the Open Quantum Materials Database"}, "values": {"plasma_frequency_eV": 2.58, "rms_fermi_velocity_1e5_m_per_s": 2.96, "resistivity_times_mean_free_path_1e-16_ohm_m2": 23.9, "lowest_plasma_frequency_eV": 2.44, "highest_plasma_frequency_eV": 2.69, "resistivity_times_mean_free_path_along_best_axis_1e-16_ohm_m2": 21.8, "resistivity_times_mean_free_path_along_worst_axis_1e-16_ohm_m2": 26.1}, "ground_state": {"method": "r²SCAN", "program": "dft", "energy_above_hull_meV_per_atom": 110, "magnetic_order": "none"}, "notes_on_the_results": {"notes": ["The plasma frequency is 2.69 eV along b, 2.61 along c and 2.44 along a, with a root mean square of 2.58. On their own k-mesh, these sums have 0.61 states per eV and atom at the Fermi level.", "The resistivity times λ is 21.8 × 10⁻¹⁶ Ω m² along b, 24.1 along c and 26.1 along a, with a harmonic mean of 23.9.", "The remaining notes are on the crystal's structure and ground state.", "The crystal lies 110 meV per atom above another structure of this formula, a measured one (COD 1539273) in space group Pbca."]}, "run_times": {"this_property": ["r²SCAN single point with band energies, 7 runs (12 atoms, 200 k-points): from 9 s (bands at 63 k-points) to 41 s (bands at 980 k-points) on 16 vCPUs, summing to 3.0 min.", "BoltzTraP2, band interpolation and Boltzmann transport, 4 runs (12 atoms): from 3 s (7 bands, 63 irreducible k-points) to 8 s (8 bands, 980 irreducible k-points) on 4 vCPUs (Intel Xeon), summing to 20 s.", "Together these used 49 vCPU-minutes."]}}